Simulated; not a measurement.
{"reaction": "Si(OMe)4 → Si(OMe)3 + OMe", "what": "Loss of OMe from tetramethoxysilane as a radical, in the gas", "ligands": {"OMe": "methoxo"}, "about": "Each species is calculated as one uncharged molecule in vacuum, in its lowest form found, whatever its form in a real solid, liquid or vapour. Molecules are chosen to fill series, and some have never been made.", "series": ["Loss of OMe from M(OMe)4 as a radical, in the gas", "Loss of X from Si(OMe)3X as a radical, in the gas", "Loss of X from SiX4 as a radical, in the gas", "Loss of OMe from Si(OMe)3Z as a radical, in the gas", "Loss of OMe from Si(OMe)Z3 as a radical, in the gas", "Loss of OMe from Si(OMe)ₙMe₄₋ₙ as a radical, in the gas", "Loss of OMe from Si(OMe)ₙF₄₋ₙ as a radical, in the gas", "Loss of OMe from Si(OMe)ₙ(NMe2)₄₋ₙ as a radical, in the gas", "Loss of OMe from Si(OMe)ₙCl₄₋ₙ as a radical, in the gas", "Loss of OMe from Si(OMe)ₙH₄₋ₙ as a radical, in the gas"], "method": {"program": "Our DFT code, in Gaussian basis sets, with all electrons and scalar relativity (X2C).", "structures": "Shapes, conformers and spins were searched with the learned potential OrbMol-v2. The lowest few of each spin were then relaxed in PBE0-D3(BJ), which also gave the harmonic vibrations. That used x2c-TZVPPall on C and H, and the energies' basis on other atoms.", "energies": "Single points on those structures, each with a search for lower electronic states, in x2c-TZVPPall (quadruple zeta from K on) with added diffuse functions, and with no counterpoise correction. Open shells are unrestricted, and so is a singlet where that lowers it. Each species has the spin that is lowest in ωB97M-V, which is the main method. ωB97M(2) is a double hybrid.", "CCSD(T)": "On restricted Hartree–Fock orbitals, in x2c-TZVPPall, plus MP2's change on going to x2c-QZVPPall with added diffuse functions. Hf to Hg instead have cc-pwCVTZ-PP and cc-pwCVQZ-PP, with core potentials. The valence is correlated, with any shells just under it, and the rest is frozen. It isn't extrapolated to a complete basis.", "ωB97M-V in PySCF": "A repeat in a second code, PySCF, on the same structures, in def2-TZVPPD, which has core potentials beyond Kr and otherwise no relativity.", "thermal_terms": "An ideal gas at 1 bar, of rigid rotors with PBE0-D3(BJ)'s unscaled harmonic vibrations. The entropy of modes under about 100 cm⁻¹ is damped by Grimme's formula. Only one conformer counts, so entropies and free energies of floppy molecules are rough. All the methods share these terms, and the spin–orbit shift.", "charges_and_bond_orders": "Intrinsic charges and spin populations come from our DFT code's own form of intrinsic atomic orbitals, and bond orders are Wiberg–Mayer indices in similar orbitals.", "spin_orbit_coupling": "Only degenerate radicals' first-order lowering is counted, from their PBE0 orbitals, or for a free atom from our DFT code's built-in PBE atom."}, "check_against_measurements": "This reaction counts as unchecked, as the check had too few cases like it. On 36 measured main-group bond enthalpies (nearly all to H, halogens or alkyls, and none of them to Ga or In), ωB97M-V is off by a mean of 10 kJ/mol (3.1%), and passes the marks that were set beforehand.", "check_of_the_search": "Of 139 random reactions that were searched again, with 2.5 times the effort and other random starts, 0 of 263 species and 2 of 32 saddles came out over 4 kJ/mol lower. The largest fall in a barrier was 41 kJ/mol (13%). The reaction enthalpies moved by a mean of 0.1 kJ/mol (0.04%). That leaves out 1 whose repeat hadn't ended.", "products_less_reactants": {"enthalpy_at_298_K_kJ_per_mol": {"ωB97M-V": 520.0, "PBE0-D3(BJ)": 486.7, "r²SCAN-D4": 480.6, "ωB97M(2)": 519.8, "CCSD(T)": 525.5, "ωB97M-V in PySCF": 520.7}, "agreement": "The 6 values agree on its sign. They span 45 kJ/mol, or 9% of ωB97M-V's.", "its_parts_kJ_per_mol": {"ωB97M-V electronic energy": 537.9, "spin–orbit shift": -0.8, "PBE0-D3(BJ) zero-point energy": -20.3, "heating to 298 K": 3.2}, "PBE0-D3(BJ)_entropy_at_298_K_J_per_mol_K": 185, "ωB97M-V_Gibbs_energy_at_1_bar_kJ_per_mol": {"298 K": 465, "500 K": 426, "700 K": 388}, "D3(BJ)_dispersion's_part_of_PBE0's_value_kJ_per_mol": 10.2}, "the_broken_bond_in_PBE0-D3(BJ)": {"ligand": "OMe", "distances_Å": {"Si–O": 1.625}, "bond_order": 0.77, "relaxed_force_constant_N_per_m": 496, "ligand's_intrinsic_charge_e": -0.46, "ligand's_Bader_charge_e": -0.82, "electronic_energy_to_part_the_unrelaxed_fragments_kJ_per_mol": 515, "their_relaxation_afterwards_kJ_per_mol": {"the rest": -5, "the ligand": -6}}, "ceilings_on_the_rate": {"method": "A rough ceiling, as no path was searched: the equilibrium constant, times the rate at which the two products would rejoin if every collision of hard spheres 5 Å across did so, and at most kT/h. A barrier to rejoining, a change of spin or the need to line up makes the real rate lower, perhaps by powers of ten. It's the forward rate alone, in the high-pressure limit, so a small molecule at a reactor's pressure can be far slower, and a surface far faster. The rates aren't checked against measurements, and an error of 10 kJ/mol changes one 8-fold at 300 °C. The methods share their entropies, whose error can be tenfold too, and isn't in the spread.", "200 °C": {"log10_of_the_rate_per_s": {"ωB97M-V": -37.7, "PBE0-D3(BJ)": -34.0, "r²SCAN-D4": -33.4, "ωB97M(2)": -37.7, "CCSD(T)": -38.3}, "spread_across_methods_in_powers_of_ten": 5.0, "in_ωB97M-V": {"set_by": "the products' parting", "ΔH_kJ_per_mol": 520, "log10_of_the_prefactor_of_exp(−ΔH/RT)_per_s": 19.6}}, "300 °C": {"log10_of_the_rate_per_s": {"ωB97M-V": -27.7, "PBE0-D3(BJ)": -24.7, "r²SCAN-D4": -24.1, "ωB97M(2)": -27.7, "CCSD(T)": -28.2}, "spread_across_methods_in_powers_of_ten": 4.1, "in_ωB97M-V": {"set_by": "the products' parting", "ΔH_kJ_per_mol": 519, "log10_of_the_prefactor_of_exp(−ΔH/RT)_per_s": 19.6}}, "400 °C": {"log10_of_the_rate_per_s": {"ωB97M-V": -20.7, "PBE0-D3(BJ)": -18.1, "r²SCAN-D4": -17.6, "ωB97M(2)": -20.6, "CCSD(T)": -21.1}, "spread_across_methods_in_powers_of_ten": 3.5, "in_ωB97M-V": {"set_by": "the products' parting", "ΔH_kJ_per_mol": 518, "log10_of_the_prefactor_of_exp(−ΔH/RT)_per_s": 19.5}}}, "species": [{"species": "Si(OMe)4", "name": "tetramethoxysilane", "formula": "C4H12O4Si", "spin": "singlet", "starts_relaxed": {"by the learned potential": 32, "by DFT, until clearly higher": 1}, "in_PBE0-D3(BJ)": {"bonds_to_the_centre": [{"ligand": "OMe", "count": 4, "distances_Å": {"Si–O": 1.625}, "bond_order": 0.77, "relaxed_force_constant_N_per_m": 496, "ligand's_intrinsic_charge_e": -0.46}], "angles_degrees": {"O–Si–O": [107, 114]}, "centre's_charge_e": {"intrinsic": 1.83, "Bader": 3.27}, "dipole_moment_D": 0.0, "highest_filled_level_eV": -8.13, "orbital_gap_eV": 7.99, "zero_point_energy_kJ_per_mol": 451.4, "entropy_at_298_K_J_per_mol_K": 476, "strongest_harmonic_infrared_bands_[cm⁻¹,km/mol]": [[868, 283], [1152, 898], [1219, 412], [3028, 244], [3096, 116]], "atoms_Å": "Si 0.000 0.000 0.000; C 2.254 0.524 1.354; O 1.436 0.727 0.223; H 2.521 -0.530 1.464; H 3.165 1.108 1.223; H 1.755 0.857 2.269; C -1.751 1.790 0.959; O -1.168 0.507 1.010; H -2.524 1.841 1.726; H -2.206 1.977 -0.017; H -1.010 2.571 1.156; C 0.329 0.212 -2.653; O -0.486 0.353 -1.510; H 0.615 -0.832 -2.810; H -0.240 0.552 -3.518; H 1.237 0.815 -2.566; C -0.832 -2.526 0.340; O 0.218 -1.586 0.277; H -0.401 -3.501 0.571; H -1.360 -2.596 -0.615; H -1.551 -2.262 1.120"}}, {"species": "Si(OMe)3", "name": "trimethoxosilicon", "formula": "C3H9O3Si", "spin": "doublet", "⟨S²⟩_in_ωB97M-V": 0.751, "starts_relaxed": {"by the learned potential": 32, "by DFT, until clearly higher": 2}, "in_PBE0-D3(BJ)": {"bonds_to_the_centre": [{"ligand": "OMe", "count": 3, "distances_Å": {"Si–O": 1.635}, "bond_order": 0.82, "relaxed_force_constant_N_per_m": 456, "ligand's_intrinsic_charge_e": -0.45}], "angles_degrees": {"O–Si–O": [108]}, "centre's_charge_e": {"intrinsic": 1.34, "Bader": 2.45}, "centre's_intrinsic_spin_population": 0.73, "dipole_moment_D": 0.55, "highest_filled_level_eV": -5.62, "orbital_gap_eV": 3.81, "zero_point_energy_kJ_per_mol": 335.6, "entropy_at_298_K_J_per_mol_K": 427, "strongest_harmonic_infrared_bands_[cm⁻¹,km/mol]": [[823, 181], [1141, 726], [1209, 246], [3029, 204], [3098, 80]], "atoms_Å": "Si 0.000 0.000 0.000; C 1.445 -1.307 1.879; O 1.193 -0.985 0.527; H 1.682 -0.411 2.458; H 2.299 -1.983 1.908; H 0.588 -1.808 2.337; C 0.248 -0.805 -2.572; O 0.193 0.224 -1.608; H 0.373 -0.341 -3.551; H 1.093 -1.473 -2.386; H -0.674 -1.394 -2.581; C -0.594 2.602 0.453; O 0.165 1.447 0.743; H -0.453 2.915 -0.584; H -1.661 2.433 0.629; H -0.255 3.400 1.113"}}, {"species": "OMe", "name": "methoxyl radical", "formula": "CH3O", "smiles": "C[O]", "spin": "doublet", "⟨S²⟩_in_ωB97M-V": 0.754}], "run_times": ["search over shapes, conformers and spins, with the learned potential OrbMol-v2, 3 runs (5 to 21 atoms): 16 to 108 s each on 4 vCPUs (AMD EPYC).", "PBE0-D3(BJ) relaxations and vibrations, in our DFT code, 2 runs (16 to 21 atoms): 60 to 80 s each on 8 vCPUs (AMD EPYC).", "single points in four functionals, with PBE0's charges and bond orders, in our DFT code, 2 runs (16 to 21 atoms): 38 to 76 s each on 8 vCPUs (AMD EPYC).", "PBE0-D3(BJ) relaxations and vibrations, in our DFT code (5 atoms): 26 s on 4 vCPUs (AMD EPYC).", "single points in four functionals, with PBE0's charges and bond orders, in our DFT code (5 atoms): 17 s on 4 vCPUs (AMD EPYC).", "CCSD(T) in a triple-zeta basis, and MP2 in a quadruple-zeta one, in our DFT code (21 atoms): 307 s on 32 vCPUs (AMD EPYC).", "CCSD(T) in a triple-zeta basis, and MP2 in a quadruple-zeta one, in our DFT code (16 atoms): 532 s on 16 vCPUs (AMD EPYC).", "CCSD(T) in a triple-zeta basis, and MP2 in a quadruple-zeta one, in our DFT code (5 atoms): 16 s on 4 vCPUs (AMD EPYC).", "PBE0-D3(BJ) single points of the two unrelaxed fragments, in our DFT code (16 atoms): 7 s on 4 vCPUs (AMD EPYC)."]}